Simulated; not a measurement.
{"formula": "CuAsTe3", "space_group": "Cmc2_1", "property": "dielectric response", "method": {"name": "r²SCAN perturbation theory for the field, and r²SCAN+rVV10 finite displacements for the vibrations, at 0 K", "program": "dft", "known_error": "In our tests against measurements, in r²SCAN, electronic permittivities were typically 5% off (81 crystals)."}, "notes": ["The remaining notes are on the crystal's structure and ground state.", "r²SCAN+rVV10 puts Cu's and Ag's filled d levels too high, so such a compound's gap is typically 0.6 to 1.1 eV too narrow, and can close."], "caution": "Some of these results are doubtful; see the notes after them.", "values": {"static_permittivity": null, "electronic_permittivity": null, "ionic_permittivity": null, "refractive_index": null, "principal_refractive_indices": null, "birefringence": null, "reflectance_below_the_gap": null, "electronic_polarisability_Å3_per_formula_unit": null, "static_permittivity_tensor": null, "electronic_permittivity_tensor": null, "born_charges_e": null, "infrared_active_frequencies_cm-1": null, "permittivity_that_each_adds": null, "other_optical_frequencies_cm-1": null, "highest_polar_longitudinal_frequency_cm-1": null}, "structure": {"cell": {"a": 4.219, "b": 18.825, "c": 7.006}, "sites": [["Cu", "4a", 0, 0.0549, 0], ["As", "4a", 0, 0.3378, 0.0384], ["Te", "4a", 0, 0.0695, 0.6388], ["Te", "4a", 0, 0.2683, 0.4022], ["Te", "4a", 0, 0.3881, 0.6333]], "relaxed_in": "r²SCAN+rVV10", "starting_structure": "a calculated one from the Alexandria database"}, "ground_state": {"method": "r²SCAN+rVV10", "program": "dft", "energy_above_hull_meV_per_atom": 56, "magnetic_order": "none"}, "notes_on_the_results": {"notes": ["The numbers that follow are only as calculated, and are too unsure to count as results. In r²SCAN+rVV10 the gap is only 0.09 eV, under our limit of 0.1 eV, below which the response to a field may not be converged.", "Electronic permittivity ε∞, with the ions held: 28.64 along a, 27.10 along b and 38.23 along c, with a mean of 31.33. Well below the gap and above the vibrations, the mean gives a refractive index of 5.597, and the birefringence is 0.977. The least direct gap is only 0.28 eV in r²SCAN+rVV10, whose gaps are usually too narrow, so the electronic permittivity and the figures that grow with it may be too large. In our tests r²SCAN's ε∞ was 7% above measurement in GaAs, but 29% in Cu₂O, whose band edge has d states.", "Born charges in e, as means over directions: Cu +0.39 (principal values +0.10, +0.39 and +0.67), As +5.29 (principal values +2.85, +5.76 and +7.25), Te1 −1.66 (principal values −3.76, −1.04 and −0.18), Te2 −2.72 (principal values −6.04, −1.90 and −0.24), Te3 −1.29 (principal values −3.78, −0.20 and +0.12). For a shift and a field along c they are +0.55, +7.10, −0.82, −3.25 and −3.58.", "Static permittivity, with the ions free and the cell held: 55.2 along a, 33.9 along b and 78.6 along c, with a mean of 55.9. Of the 24.6 that the ions add to the mean permittivity, 5.76 comes from the vibration at 94 cm⁻¹ (kinetic energy 58% Te and 38% As), 3.89 from that at 119 cm⁻¹ (55% Te and 45% As) and 3.63 from that at 29 cm⁻¹ (59% Te, 22% Cu and 19% As). The polar vibrations' mean frequency, weighted by what each adds and taken over inverse squares, is 57 cm⁻¹.", "Optical vibrations at Γ, without the longitudinal shift, run from 17 to 190 cm⁻¹, and number 27. The lowest optical vibration's kinetic energy is 49% Te, 35% As and 16% Cu, and the highest one's 50% Cu and 40% Te. With the field that a long polar wave brings, the highest frequency in any direction is 191 cm⁻¹.", "The lowest frequency is too near zero to tell whether the crystal would distort, since for such a vibration a real one under 20 cm⁻¹ can't be told from an imaginary one.", "Spin–orbit coupling closes the gap in r²SCAN+rVV10, so these values, which leave it out, may be far off."]}, "run_times": {"this_property": ["r²SCAN+rVV10 finite-difference Γ-point phonons with their ground state (10 atoms, 162 k-points): 5.0 min on 16 vCPUs (Intel Xeon).", "r²SCAN DFPT permittivity and Born charges with their ground state (10 atoms, 162 k-points, 750-point k-mesh for the density and further k-points of its own for the field's response): 8.8 min on 16 vCPUs (Intel Xeon).", "Together these used 3.7 vCPU-hours."]}}